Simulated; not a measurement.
{"formula": "Sr2ZrVO6", "space_group": "P-1", "property": "refractive index and optical absorption", "method": {"name": "r²SCAN+U by independent particles, moved to HSE06's gap, without excitons, local fields, phonons or spin–orbit coupling", "program": "dft", "known_error": "We have no test on magnets, and in our tests on 54 other crystals with direct gaps over 1.2 eV, it missed the refractive index measured below the gap by 3% on average."}, "notes": ["The onsets share the error of HSE06's gap. In our tests on seven magnetic oxides of Ti or V, HSE06's gap was 0.9 to 2.2 eV wider than the measured one.", "The remaining notes are on the crystal's structure and ground state.", "r²SCAN+U can choose the wrong magnetic order, or give one to a crystal that really has none.", "A U can give moments to a compound with one d electron that really has none, as it does the metal SrVO₃, and VO₂, whose ions really pair."], "caution": "Some of these results are doubtful; see the notes after them.", "structure": {"cell": {"a": 5.601, "b": 5.662, "c": 18.626, "alpha": 97.78, "beta": 89.97, "gamma": 119.53}, "sites": [["Sr", "2i", 0.0533, 0.1227, 0.1863], ["Sr", "2i", 0.1903, 0.3766, 0.5619], ["Sr", "2i", 0.3185, 0.6278, 0.9376], ["Sr", "2i", 0.4247, 0.8718, 0.3126], ["Zr", "1a", 0, 0, 0], ["Zr", "1f", 0.5, 0, 0.5], ["Zr", "2i", 0.2574, 0.5037, 0.7491], ["V", "2i", 0.1192, 0.2479, 0.3748], ["V", "2i", 0.3703, 0.7495, 0.1253], ["O", "2i", 0.081, 0.6034, 0.1941], ["O", "2i", 0.0715, 0.1231, 0.6837], ["O", "2i", 0.1271, 0.6598, 0.6765], ["O", "2i", 0.1415, 0.8829, 0.5554], ["O", "2i", 0.1406, 0.8329, 0.0723], ["O", "2i", 0.2033, 0.3804, 0.0656], ["O", "2i", 0.3042, 0.6187, 0.4344], ["O", "2i", 0.3476, 0.1023, 0.9436], ["O", "2i", 0.3554, 0.153, 0.4267], ["O", "2i", 0.3716, 0.3816, 0.3054], ["O", "2i", 0.4112, 0.3361, 0.8217], ["O", "2i", 0.4702, 0.8812, 0.8157]], "relaxed_in": "r²SCAN+U (U = 1 eV on V)", "starting_structure": "a calculated one from the Materials Project"}, "values": {"refractive_index_at_long_wavelengths": 2.12, "electronic_permittivity": 4.49, "refractive_index_at_589_nm": 2.2, "refractive_index_at_589_nm_by_polarisation": {"at 25° from b": 2.16, "at 9° from a": 2.2, "nearly perpendicular to the ab plane": 2.23}, "birefringence_at_long_wavelengths": 0.036, "birefringence_at_589_nm": 0.062, "abbe_number": null, "onset_of_direct_absorption_at_1_per_μm_eV": 2.8, "onset_above_band_gap_eV": 0.25, "onset_of_direct_absorption_at_10_per_μm_eV": 2.96, "direct_absorption_at_589_nm_per_μm": 0, "efficiency_of_an_ideal_solar_cell_0.5_μm_thick_by_direct_absorption_percent": 5.3}, "ground_state": {"method": "r²SCAN+U", "program": "dft", "energy_above_hull_meV_per_atom": 20, "magnetic_order": "antiferromagnetic"}, "notes_on_the_results": {"notes": ["Every transition is moved up by 1.53 eV, which makes the least direct gap 2.55 eV, as in HSE06. That is also its band gap.", "The transition across r²SCAN+U's least direct gap is forbidden or nearly so: its Kane energy 2|p|²/m is under 0.01 eV. The first transition at that point whose mean Kane energy is 1 eV or more lies 1.82 eV higher.", "Some polarisation reaches 1 per μm at 2.78 eV, but from 3.23 to 3.64 eV none does, and only at 3.69 eV do they all. The first polarisation lies at 43° from c and the last at 14° from c, 57° apart. In between, the strongest absorption falls back to 0.06 per μm, at 3.57 eV.", "Up to 10 eV, the mean ε₂, smoothed by 0.1 eV, has peaks of 1.1 at 3.0 eV, 0.26 at 3.8 eV, 3.5 at 5.2 eV and 6.6 at 8.0 eV.", "The mean index rises by 0.0863 from 656 to 486 nm, for an Abbe number of 13.9, which doesn't count, since the crystal absorbs at or near those wavelengths.", "Sunlight (AM1.5G) offers 5.6 mA/cm² above the band gap of 2.55 eV, of which a film 500 nm thick on a mirror, with no reflection at its front, absorbs 2.6. With only the radiative loss of a perfect absorber with that gap, a film's efficiency would be 5.3%. That is as uncertain as the absorption near the edge.", "The shift exceeds the gap that it corrects, so the strength of the absorption near the edge is uncertain. Where that absorption is strong, the index is uncertain too, even at long wavelengths. In a magnet one shift for all transitions is crude, and those within an ion's own shell, which colour many such crystals, are missing.", "A weaker band lies below the main absorption, and the onset at 1 per μm may be either's."]}, "run_times": {"this_property": ["HSE06 single point with band energies (80 atoms, 6 k-points, bands at 3 k-points, spin-polarised): 3.0 min on 32 vCPUs (Intel Xeon).", "r²SCAN+U single point with independent-particle optics (80 atoms, 42 k-points, 707 bands, k·p interpolation between the k-points, spin-polarised): 7.2 min on 16 vCPUs (AMD EPYC).", "r²SCAN+U single point with independent-particle optics (80 atoms, 42 k-points, 1 k-point for the optics, 259 empty bands, spin-polarised): 16 min on 16 vCPUs (AMD EPYC).", "Together these used 7.7 vCPU-hours."]}}